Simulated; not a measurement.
{"formula": "C11H10Cl2N2NiO", "space_group": "P-1", "property": "refractive index and optical absorption", "method": {"name": "r²SCAN+rVV10 by independent particles, moved to HSE06's gap, without excitons, local fields, phonons or spin–orbit coupling", "program": "dft", "known_error": "We have no test on magnets, and in our tests on 54 other crystals with direct gaps over 1.2 eV, it missed the refractive index measured below the gap by 3% on average."}, "notes": ["In a magnet one shift for all transitions is crude, and those within an ion's own shell, which colour many such crystals, are missing.", "The onsets share the error of HSE06's gap. In our tests on 44 magnetic insulators of 3d metals, HSE06 missed the measured gap, mostly an edge of absorption, by 0.7 eV on average, and was usually too wide.", "Coordinates of k are in the reciprocal axes of the conventional cell.", "The remaining notes are on the crystal's structure and ground state.", "Without a U, the gap in r²SCAN+rVV10 of a compound with moments on an open d shell can be several times too narrow.", "r²SCAN+rVV10 can choose the wrong magnetic order, or give one to a crystal that really has none."], "caution": "The crystal's structure or ground state is in some doubt; see the notes after the results.", "structure": {"cell": {"a": 7.794, "b": 8.738, "c": 9.658, "alpha": 75.39, "beta": 70.25, "gamma": 70.27}, "sites": [["N", "2i", 0.004, 0.1753, 0.139], ["N", "2i", 0.208, 0.1152, 0.8696], ["H", "2i", 0.037, 0.8783, 0.6345], ["H", "2i", 0.0121, 0.3067, 0.7798], ["H", "2i", 0.1804, 0.3443, 0.2784], ["H", "2i", 0.2447, 0.0481, 0.4587], ["H", "2i", 0.2802, 0.5295, 0.0492], ["H", "2i", 0.2273, 0.5574, 0.4191], ["H", "2i", 0.3393, 0.656, 0.5783], ["H", "2i", 0.3653, 0.9517, 0.7183], ["H", "2i", 0.4593, 0.4704, 0.7912], ["H", "2i", 0.4783, 0.087, 0.7317], ["Ni", "2i", 0.264, 1.0113, 0.0674], ["C", "2i", 0.064, 0.7302, 0.9754], ["C", "2i", 0.0954, 0.7977, 0.7228], ["C", "2i", 0.0549, 0.2326, 0.8777], ["C", "2i", 0.2311, 0.6032, 0.9543], ["C", "2i", 0.2166, 0.3185, 0.3817], ["C", "2i", 0.2641, 0.6727, 0.6928], ["C", "2i", 0.2509, 0.1633, 0.4759], ["C", "2i", 0.2402, 0.4272, 0.4473], ["C", "2i", 0.3317, 0.5722, 0.8103], ["C", "2i", 0.294, 0.188, 0.5922], ["C", "2i", 0.3433, 0.0799, 0.7256], ["O", "2i", 0.289, 0.35, 0.5754], ["Cl", "2i", 0.2277, 0.8418, 0.2907], ["Cl", "2i", 0.4479, 0.1836, 0.0415]], "relaxed_in": "r²SCAN+rVV10", "starting_structure": "a measured one from the Crystallography Open Database"}, "values": {"refractive_index_at_long_wavelengths": 1.81, "electronic_permittivity": 3.27, "refractive_index_at_589_nm": 1.86, "refractive_index_at_589_nm_by_polarisation": {"at 33° from b": 1.69, "at 40° from c": 1.92, "at 56° from c": 1.96}, "birefringence_at_long_wavelengths": 0.235, "birefringence_at_589_nm": 0.277, "abbe_number": null, "onset_of_direct_absorption_at_1_per_μm_eV": 3.17, "onset_above_band_gap_eV": 0.59, "onset_of_direct_absorption_at_10_per_μm_eV": 4.29, "direct_absorption_at_589_nm_per_μm": 0, "efficiency_of_an_ideal_solar_cell_0.5_μm_thick_by_direct_absorption_percent": 3.9}, "ground_state": {"method": "r²SCAN+rVV10", "program": "dft", "energy_above_hull_meV_per_atom": 270, "magnetic_order": "ferromagnetic", "kind_of_order_is_decided_in_this_method": false}, "notes_on_the_results": {"notes": ["Every transition is moved up by 1.22 eV, which makes the least direct gap 2.68 eV, as in HSE06. The band gap in HSE06 is 2.58 eV, and without a phonon or the flip of a spin nothing is absorbed between the two.", "The transition across r²SCAN+rVV10's least direct gap, at the zone-boundary point k = (0.5, 0.5, 0), is forbidden or nearly so: its Kane energy 2|p|²/m is under 0.01 eV. The first transition at that point whose mean Kane energy is 1 eV or more lies 2.58 eV higher.", "Direct absorption that is under 1 per μm, but can still matter in a thick piece, begins at the least direct gap of 2.68 eV.", "Some polarisation reaches 1 per μm at 3.01 eV, and at 3.46 eV all of them do, a spread of 0.46 eV. The first polarisation lies at 32° from c and the last at 34° from a, 85° apart. In between, the strongest absorption falls back to 1.5 per μm, at 3.15 eV.", "Up to 10 eV, the mean ε₂, smoothed by 0.1 eV, has peaks of 2.3 at 5.1 eV, 2.4 at 5.8 eV, 2.7 at 6.2 eV and 3.5 at 7.5 eV.", "The mean index rises by 0.0489 from 656 to 486 nm, for an Abbe number of 17.6, which doesn't count, since the crystal absorbs at or near those wavelengths.", "Sunlight (AM1.5G) offers 5.2 mA/cm² above the band gap of 2.58 eV, of which a film 500 nm thick on a mirror, with no reflection at its front, absorbs 1.9 by direct transitions. With only the radiative loss of a perfect absorber with that gap, a film's efficiency would be 3.9%.", "The remaining notes are on the crystal's structure and ground state.", "Its volume ends 6% smaller than in the measured structure from which it began. The calculation leaves out thermal and zero-point expansion.", "The magnetic order is undecided, since the lowest states are too close to rank with confidence.", "The gap depends on the order: in r²SCAN+rVV10 and on the same k-points, another state, with opposed spins and no net moment, has a gap that is 0.09 eV wider."]}, "run_times": {"this_property": ["HSE06 single point with band energies (54 atoms, 12 k-points, bands at 6 k-points, spin-polarised): 3.5 min on 16 vCPUs (Intel Xeon).", "r²SCAN+rVV10 single point with independent-particle optics (54 atoms, 80 k-points, 250 bands, k·p interpolation between the k-points, spin-polarised): 2.5 min on 16 vCPUs (AMD EPYC).", "r²SCAN+rVV10 single point with independent-particle optics (54 atoms, 80 k-points, 1 k-point for the optics, 76 empty bands, spin-polarised): 3.7 min on 16 vCPUs (Intel Xeon).", "Together these used 2.6 vCPU-hours."]}}